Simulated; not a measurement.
{"formula": "Na2In2SiS6", "space_group": "Cc", "property": "effective masses", "method": {"name": "r²SCAN without spin–orbit coupling or phonons, as the bare bands' conductivity masses, averaged over each edge's carriers at 300 K", "program": "The DFT code and BoltzTraP2 26.3.1", "known_error": "We have no test on bands as narrow as its holes', whose masses depend strongly on the functional, and whose real carriers often hop as small polarons, while in our tests the electrons' masses of 12 semiconductors were 8% off HSE06's."}, "notes": ["A carrier's mass is the harmonic mean over directions.", "The distance to the next band is the least at one k-point, among the states within 0.1 eV of the edge.", "The remaining notes are on the crystal's structure and ground state.", "The gap in r²SCAN is typically 20 to 30% too narrow, by our tests."], "values": {"electron_mass_mₑ": 0.42, "electron_masses_by_direction_mₑ": {"at 4° from the normal to the ab plane": 0.38, "at 4° from a": 0.43, "along b": 0.47}, "electron_density_of_states_mass_mₑ": 0.41, "effective_density_of_conduction_states_at_300_K_per_cm3": 6.6e+18, "conduction_bottom_at": "Γ", "distance_to_the_next_conduction_band_eV": 0.49, "hole_mass_mₑ": 3.5, "hole_masses_by_direction_mₑ": {"at 2° from [101]": 1.7, "at 3° from [10−1]": 6.8, "along b": 8.2}, "hole_density_of_states_mass_mₑ": 5.1, "effective_density_of_valence_states_at_300_K_per_cm3": 2.9e+20, "valence_top_at": "Γ", "distance_to_the_next_valence_band_eV": 0.0}, "structure": {"cell": {"a": 12.023, "b": 7.901, "c": 12.318, "beta": 108.26}, "sites": [["Na", "4a", 0, 0.0718, 0], ["Na", "4a", 0.2199, 0.2915, 0.6811], ["In", "4a", 0.0433, 0.4116, 0.3175], ["In", "4a", 0.3606, 0.0524, 0.0157], ["Si", "4a", 0.2978, 0.2176, 0.2592], ["S", "4a", 0.0235, 0.279, 0.4901], ["S", "4a", 0.2235, 0.0071, 0.3188], ["S", "4a", 0.2243, 0.2354, 0.079], ["S", "4a", 0.256, 0.4432, 0.3359], ["S", "4a", 0.421, 0.2045, 0.6333], ["S", "4a", 0.4841, 0.2181, 0.3083]], "relaxed_in": "r²SCAN", "starting_structure": "a measured one from the Crystallography Open Database"}, "ground_state": {"method": "r²SCAN", "program": "dft", "energy_above_hull_meV_per_atom": 0, "magnetic_order": "none"}, "run_times": {"this_property": ["r²SCAN single point with band energies, 6 runs (22 atoms, 24 k-points): from 13 s (bands at 50 k-points) to 98 s (bands at 320 k-points) on 16 vCPUs (AMD EPYC), summing to 5.4 min.", "r²SCAN single point with band energies (22 atoms, 24 k-points, bands at 1 k-point): 20 s on 4 vCPUs (AMD EPYC).", "BoltzTraP2, band interpolation and Boltzmann transport (22 atoms, 9 bands, 530 irreducible k-points): 15 s on 4 vCPUs (AMD EPYC).", "Together these used 88 vCPU-minutes."]}}